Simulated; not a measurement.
{"formula": "LaPd4Zn6", "space_group": "P-6m2", "property": "orbital make-up of the electronic states", "method": {"name": "r²SCAN, with Löwdin's projections of the states", "program": "our DFT code", "known_error": "In our tests on 61 crystals, our DFT code and VASP agreed within 0.05 eV on a centre and 1 point on a share nine times in ten, but another choice of orbitals often changes a share by 10 to 60% of itself, and typically moves a centre by 0.1 eV, or by 0.3 for an early metal's d and 0.7 for a metal's p."}, "notes": ["Our DFT code projects the states on free atoms' orbitals, made orthogonal by Löwdin's method, and our own script averages over energy, so counts and shares are approximate.", "A shell's centre is the mean energy of the middle 80% of its filled states, over all its element's atoms, and its marks are the means around their 10% and 90% points. Its count includes its share of the bonds, so a formally empty shell has one too.", "In our tests against measurement (in arXiv:1505.05245 and arXiv:2007.11150), r²SCAN put the d states of Zn and Cd 1.6 to 3.2 eV too high.", "Energies are from the Fermi level, and states are counted down to −12 eV, or −17 for La 5d and Zn 3d. A shell may have gaps between its marks, so its centre is a mean and needn't be a level. Weight in a distant band can pull a mark far out, and the centre too.", "Densities of states are of both spins, and are converged to about 5%, except beside narrow peaks and in dips. Those at the Fermi level are averaged over about 0.1 eV, so beside a steep edge they take in its tail.", "The d shell of La is wide enough to take in part of the neighbours' states, so its weight in the filled states and at the Fermi level can be too high.", "The f shell of La is empty in the free atom, so its count is mixed in from other states, and its weight in the filled states and at the Fermi level depends much on the projection."], "caution": "Some of these results are doubtful; see the notes after them.", "values": {"filled_shells": {"La 5d": {"electrons_per_atom": 2.3, "centre_eV": -2.28, "lower_mark_eV": -5.7, "upper_mark_eV": -0.3}, "La 4f": {"electrons_per_atom": 0.2, "centre_eV": -1.81, "lower_mark_eV": -4.7, "upper_mark_eV": -0.2}, "Pd 4d": {"electrons_per_atom": 9.5, "centre_eV": -3.19, "lower_mark_eV": -5.0, "upper_mark_eV": -2.1}, "Zn 3d": {"electrons_per_atom": 10.0, "centre_eV": -7.3, "lower_mark_eV": -7.7, "upper_mark_eV": -6.8}}, "states_at_the_fermi_level_per_eV_per_atom": 0.34, "mean_states_per_eV_per_atom_in_ranges_from_the_fermi_level": {"−1.5 to 0 eV": 0.39, "−0.3 to 0 eV": 0.43, "0 to 0.3 eV": 0.31, "0 to 1.5 eV": 0.4}, "shares_at_the_fermi_level_percent": {"La 5d": 20, "Pd 4d": 15, "La 4f": 2, "Zn 3d": 1, "the rest": 62}, "states_at_the_fermi_level_per_eV_per_atom_of_its_element": {"La 5d": 0.76, "La 4f": 0.074, "Pd 4d": 0.14, "Zn 3d": 0.007}}, "structure": {"cell": {"a": 7.227, "c": 4.095}, "sites": [["La", "1a", 0, 0, 0], ["Pd", "1c", "1/3", "2/3", 0], ["Pd", "3k", 0.7986, 0.2014, 0.5], ["Zn", "3j", 0.5373, 0.4627, 0], ["Zn", "3k", 0.2055, 0.7945, 0.5]], "relaxed_in": "r²SCAN", "starting_structure": "a calculated one from the Alexandria database"}, "ground_state": {"method": "r²SCAN", "program": "our DFT code", "energy_above_hull_meV_per_atom": 82, "magnetic_order": "none"}, "notes_on_the_results": {"notes": ["Within 1.5 eV of the Fermi level the density of states, per eV and atom and averaged over about 0.1 eV, is highest (0.50) at the lower end of that range. Within 1.5 eV of the Fermi level it is lowest (0.30) at +0.10 eV.", "The rest of the states lies in shells that aren't named, such as most elements' outer s, or in no orbital, as between the atoms. At the Fermi level it is so large that the named shells are a poor description. Most metals' empty p shells aren't projected on, so their neighbours' counts and shares take in part of that weight."]}, "run_times": {"this_property": ["Our DFT code, r²SCAN single point with density of states (11 atoms, 324 k-points, 1,936-point k-mesh for the density of states): 24 s on 16 vCPUs (AMD EPYC)."]}}